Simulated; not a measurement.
{"formula": "CaNb2O6", "space_group": "C2/m", "property": "spin–orbit splittings at the band edges", "method": {"name": "r²SCAN with spin–orbit coupling", "program": "dft", "known_error": "In our tests on 11 semiconductors with no atom heavier than tellurium, r²SCAN's split-off energies were typically 5% under the measured ones (in Carrier and Wei, arXiv:cond-mat/0403409), while its gaps are usually too narrow, and its spin splittings have had only one test against measurement (Sakano et al., arXiv:1205.3005)."}, "notes": ["The bands, and so the gap, were made self-consistent with spin–orbit coupling, with no atom moved.", "The crystal has an inversion, which with time reversal keeps every level twofold, so no band's spins are split.", "Coordinates of k are in the reciprocal axes of the conventional cell.", "The remaining notes are on the crystal's structure and ground state.", "In a wide-gap oxide of Ti, V, Nb, Ta, Mo or W, the gap in r²SCAN is typically 0 to 15% below the measured edge of absorption, by our tests."], "caution": "The crystal's structure or ground state is in some doubt; see the notes after the results.", "structure": {"cell": {"a": 9.989, "b": 3.816, "c": 7.229, "beta": 115.85}, "sites": [["Ca", "2a", 0, 0, 0], ["Nb", "4i", 0.18, 0, 0.6304], ["O", "4i", 0.0182, 0, 0.6888], ["O", "4i", 0.2993, 0, 0.432], ["O", "4i", 0.3377, 0, 0.8803]], "relaxed_in": "r²SCAN", "starting_structure": "a guess, made by putting other elements into another crystal's structure, and relaxing or resizing it with learned potentials"}, "values": {"r²SCAN_gap_without_the_coupling_eV": 4.18, "r²SCAN_gap_with_the_coupling_eV": 4.18, "valence_top_at": "near k = (1, 0.08, 0)", "conduction_bottom_at": "zone-boundary point k = (1, 0, 0)", "valence_spin_splitting_meV": 0, "valence_spin_splitting_coefficient_α_eV_Å": 0, "conduction_spin_splitting_meV": 0, "conduction_spin_splitting_coefficient_α_eV_Å": 0}, "ground_state": {"method": "r²SCAN", "program": "dft", "energy_above_hull_meV_per_atom": 16, "magnetic_order": "none"}, "notes_on_the_results": {"notes": ["Without the coupling, neither edge is a threefold level that lies clear of the other bands, so no split-off energy is given.", "The remaining notes are on the crystal's structure and ground state.", "The crystal's relaxation moved far from the starting structure.", "The crystal lies 16 meV per atom above another structure of this formula, a measured one (COD 9000191) in space group Pbcn."]}, "run_times": {"this_property": ["r²SCAN+SOC single point with band energies (9 atoms, 72 k-points, with a search for the band edges over many further k-points): 10 s on 16 vCPUs (AMD EPYC)."]}}